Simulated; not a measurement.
{"formula": "Cu2CdSiTe4", "space_group": "I-42m", "property": "barrier to an ion's migration", "of": {"ion": "Cu", "charge": 1, "mechanism": "interstitial", "path": "the easiest"}, "method": {"name": "HSE06 in a supercell, on paths from nudged elastic bands in the learned potential PET-MAD", "program": "The DFT code, with UPET 0.3.1 and ASE 3.30 for the paths", "known_error": "In our tests on 21 barriers of charged defects in insulators, nearly all of them vacancies, HSE06 missed the measured one by 0.16 eV on average and was too low in 17, where r²SCAN missed by 0.13 eV."}, "notes": ["The barrier is the least energy, above the lowest form of one isolated interstitial, at which the hops that were found join into an endless path. The energy to make the interstitial, its binding to other defects, and zero-point motion are left out.", "The supercell has 64 atoms and repeats every 12.2 Å, with the crystal's lattice held. The interstitial is made by adding Cu⁺, against a uniform background charge, so no polaron goes with it. The lattice is r²SCAN+rVV10's, and HSE06's own could give another barrier. Nothing is added to HSE06 for the dispersion forces that the ground state's method has. The potential has no notion of charge, so its own energies may be those of another charge.", "The potential's own figures, the hops' lengths and the size corrections come from structures that the learned potential PET-MAD relaxed and DFT didn't. The potential was trained on r²SCAN, and has no notion of charge.", "Each energy has its own size correction, for the strain between the defect and its periodic copies, which the potential finds in a cell of 320 atoms.", "HSE06 samples the supercell's whole zone with a mesh of 4 k-points.", "The search follows a limited number of forms and hops, and can miss a lower path.", "Fixed settings of the search for hops, unless a run says otherwise: BFGS relaxes the defect's forms to 0.015 eV/Å or for 150 steps, whichever comes first. Each hop is first relaxed halfway along, in up to 5 of the roomiest ways past the atoms in between. Only hops that may bear on a barrier, and a few more, get a band, by one of those ways. Another way gets one only if its middle lies below that band's top, so a lower way can be missed. A band starts with 5 to 9 images between its ends, and has springs of 1 eV/Å² and the improved tangent. FIRE moves it to 0.3 eV/Å or for 25 steps, and then, with its top image climbing and looser limits for the others, to 0.04 eV/Å or for 80 steps. A band that passes a resting place is split there. A top image that hasn't settled is then moved on its own, by BFGS. A hop is given up if its ends relax to other places, if over 0.12 eV/Å is left on its top image, or if an atom jumps over 2.2 Å between images. In a larger cell BFGS relaxes each form and saddle to 0.01 eV/Å or for 110 steps, with a saddle kept from moving along its unstable mode, or along its band if none is found. It counts as lost there if its fastest atom's distance to one of its 4 nearest neighbours changes by over 0.3 Å. Any band still running 120 minutes into the search is stopped, and so is any relaxation at 180 minutes.", "Fixed settings of the denser bands in PET-MAD: up to 12 hops that still have no saddle, and may decide the easiest path or the barrier that was asked for, get such bands from two starts, and keep the lower. Those have 7 to 35 images between their ends, whatever number the run has set, and springs of 5 eV/Å². FIRE moves them whole for up to 250 steps, and only then do their top images climb, by BFGS. They are given up 220 minutes into the search, and in this potential the search's other two limits on time are 180 minutes longer than usual.", "Fixed settings of DFT's correction of a hop: it takes up to 10 quasi-Newton steps, which start from the potential's force constants and move no atom over 0.2 Å. They end once the next is predicted to change the energy by under 0.02 eV, or 0.06 after the last that is allowed, and that change is added. A saddle whose first forces reach 0.15 eV/Å (rms) is also tested by a step off it, if any step is left. HSE06 takes its own such steps after the semilocal functional's, from that one's geometry and force constants wherever it has settled the cell.", "The values leave out spin–orbit coupling.", "The remaining notes are on the crystal's structure and ground state.", "r²SCAN+rVV10 puts Cu's and Ag's filled d levels too high, so such a compound's gap is typically 0.6 to 1.1 eV too narrow, and can close.", "With spin–orbit coupling a gap in r²SCAN+rVV10 is usually too narrow, so it needn't be nearer the real one than the gap without."], "values": {"barrier_eV": 0.18, "path_crosses_the_crystal": "in the ab plane", "hops_calculated_in_DFT": [{"between": "form A and form B", "length_Å": 2.88, "saddle_above_the_lowest_form_eV": 0.18}], "energy_above_the_lowest_form_eV": {"form A": 0.0, "form B": 0.15}, "neighbours_of_the_moving_ion": {"at_the_limiting_saddle": "1 Si at 2.72 Å, 1 Cd at 2.75 Å and 2 Cu at 2.51 to 2.83 Å", "nearest_other_atom_there": "Te at 2.81 Å", "nearest_Si_there_had_they_not_moved": "2.62 Å"}, "size_correction_in_the_barrier_eV": 0.0, "by_the_learned_potential_alone": {"barrier_eV": 0.22, "energies_along_the_limiting_hop_without_size_correction_eV": [0.0, 0.04, 0.06, 0.11, 0.19, 0.22, 0.17], "limiting_hop_bows_by_Å": 0.4}}, "structure": {"cell": {"a": 6.116, "c": 11.785}, "sites": [["Cu", "4d", 0, 0.5, 0.25], ["Cd", "2a", 0, 0, 0], ["Si", "2b", 0, 0, 0.5], ["Te", "8i", 0.2299, 0.2299, 0.3652]], "relaxed_in": "r²SCAN+rVV10", "starting_structure": "a calculated one from the Materials Project"}, "ground_state": {"method": "r²SCAN+rVV10", "program": "dft", "energy_above_hull_meV_per_atom": 8, "magnetic_order": "none"}, "notes_on_the_results": {"notes": ["As the potential relaxes it, without DFT, the interstitial can rest in several forms. Form A is at (0.00, 0.50, 0.00), with 4 Te at 2.73 Å, 2 Cd at 3.12 to 3.18 Å, 2 Si at 3.17 Å and 2 Cu at 2.74 Å. Form B, which is 0.16 eV higher, is at (0.31, 0.31, 0.16), with 1 Si at 2.57 Å, 3 Te at 2.67 Å and 2 Cu at 2.45 Å. Form C, which is 0.46 eV higher, is at (0.00, 0.00, 0.24), with 4 Te at 2.63 to 2.73 Å, 1 Cd at 2.90 Å, 1 Si at 3.22 Å and 4 Cu at 2.89 to 2.98 Å.", "For comparison, r²SCAN+rVV10 by the DFT code puts the limiting saddle 0.09 eV above the same form of the interstitial, with the same correction for the cell's size, where HSE06 has 0.18. r²SCAN+rVV10's forces were already small for the interstitial, which it left as the potential had relaxed it.", "On the interstitial as the potential had relaxed it, HSE06 found forces of 0.22 eV/Å (rms), and took 1 step, which moved atoms by up to 0.09 Å. On the saddle as r²SCAN+rVV10 had relaxed it, HSE06 found forces of 0.19 eV/Å (rms), and took 1 step, which moved atoms by up to 0.13 Å.", "Of 12 candidate hops, the potential has a finished band for 9. The search dropped 2 of the 12 beforehand, for lying over about 5 eV halfway or for sliding to another resting place. With no correction for the cell's size, it has the limiting hop's top at 0.22 eV. The lowest hops that this calculation left to the potential are one from form B to form C, of 2.86 Å, with its top at 0.47 eV; one from form A to form B, in which 2 atoms move together, by 2.94 and 2.47 Å, at 0.49 eV; one from form B to form C, of 1.99 Å along ⟨221⟩, at 0.49 eV. Those with no finished band include one from form A to form C, of 4.14 Å along ⟨201⟩, whose roughly relaxed middle lies at 0.25 eV (though its saddle is probably over 0.47).", "HSE06's barrier was sought only for the easiest path. In the semilocal functional, the easiest path takes 0.09 eV, and joining hops into one network in all three directions takes 0.36 eV, by a calculation that rests partly on structures which only the potential relaxed.", "In the supercell the potential has 0.22 eV for the saddle that limits its own easiest path, and on the same structures, with no atom moved, a second potential, PET-OMat, has 0.03 eV."]}, "run_times": {"this_property": ["HSE06 single point (8 atoms, 75 k-points): 30 s on 16 vCPUs (AMD EPYC).", "HSE06 single point, 7 runs (65 atoms, 4 k-points, charged cell): 96 s to 2.1 min each on 32 vCPUs (AMD EPYC), summing to 12 min.", "The learned potential PET-MAD, relaxations and nudged elastic bands for an interstitial's hops, then single points of the smaller cell in PET-OMat (65 atoms, at least 9 paths, minima and saddles relaxed again with 321 atoms): 12 min on 16 vCPUs (AMD EPYC).", "The learned potential PET-MAD, finite-difference Hessian to precondition DFT's steps, 3 runs (65 atoms): 39 to 40 s each on 4 vCPUs, summing to 2.0 min.", "r²SCAN+rVV10 single point, 4 runs (65 atoms, 4 k-points, charged cell): 22 to 34 s each on 16 vCPUs, summing to 2.0 min.", "Together these used 10 vCPU-hours."]}}